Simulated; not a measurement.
{"formula": "K2NiIO6", "space_group": "C2/m", "property": "magnetic ground state among collinear orders", "method": {"name": "r²SCAN", "program": "dft", "known_error": "On insulators without a U in our tests, it told rightly whether a magnet has a net moment or is an antiferromagnet in 124 of 135, missed measured ordered moments by 0.4 μB on average, and gave an order to 9 of 22 that really have none. Its competing phases and elements may have used any of our builds. Put on one zero, their energies agreed within 0.13 meV per atom in nine of ten, but about one magnetic run in fifty ended in another state."}, "notes": ["The moments are spins alone, and a site's is that within a sphere whose radius is about 0.4 of its atom's shortest bond.", "A label such as O1 counts that element's sites, in the structure's order.", "The values with spin–orbit coupling rest on a further run, with no atom moved and the spins started along c. All the others leave it out."], "caution": "Some of these results are doubtful; see the notes after them.", "values": {"magnetic_order": "antiferromagnetic", "kind_of_order_is_decided_in_this_method": true, "net_moment_μB_per_formula_unit": 0.0, "site_moments_μB": {"Ni": [0.82, -0.82], "O1": [0.12, -0.12]}, "with_spin_orbit": {"sizes_of_spin_moments_μB": {"Ni": 0.81}}, "without_it_on_the_same_k_points": {"sizes_of_spin_moments_μB": {"Ni": 0.82}}, "list_of_orders_from_another_structure_or_filling": [{"order": "the ground state's order (spins opposed in all of the Ni–Ni pairs at 5.15 Å, none at 5.78 Å and none at 5.98 Å)", "energy_meV_per_magnetic_atom": -1.9}, {"order": "spins opposed in all of the Ni–Ni pairs at 5.15 Å, none at 5.78 Å and all at 5.98 Å", "energy_meV_per_magnetic_atom": -1.8}, {"order": "spins opposed in none of the Ni–Ni pairs at 5.15 Å, all at 5.78 Å and half at 5.98 Å", "energy_meV_per_magnetic_atom": -0.1}, {"order": "spins opposed in none of the Ni–Ni pairs at 5.15 Å, none at 5.78 Å and all at 5.98 Å", "energy_meV_per_magnetic_atom": 0.0}, {"order": "parallel spins", "energy_meV_per_magnetic_atom": 0}]}, "structure": {"cell": {"a": 10.468, "b": 5.783, "c": 5.154, "beta": 98.43}, "sites": [["K", "4i", 0.3325, 0, 0.7928], ["Ni", "2a", 0, 0, 0], ["I", "2c", 0, 0, 0.5], ["O", "4i", 0.1493, 0, 0.3429], ["O", "8j", 0.0633, 0.215, 0.7709]], "relaxed_in": "r²SCAN", "starting_structure": "a calculated one from the Alexandria database"}, "ground_state": {"method": "r²SCAN", "program": "dft", "energy_above_hull_meV_per_atom": 76}, "notes_on_the_results": {"notes": ["By their coarse meshes of k-points, the list's energies can be several meV off.", "The runs in the list of orders had another structure, spin state or filling of the orbitals than the ground state, so their energies don't measure the coupling of its spins.", "The crystal's relaxation began in space group P-3m1 with 10 atoms in the primitive cell, and didn't keep that symmetry.", "Spins are opposed in all of the Ni–Ni pairs at 5.15 Å and in none at 5.78 Å. The spins form alternating (001) layers, 5.1 Å apart.", "This is the lowest state found from 13 collinear starts. The list's distances and energies, per Ni, are from rougher runs with fewer k-points, on one structure close to the final one. With the two compared states relaxed and with the full k-points, this state lies 1.9 meV per Ni below parallel spins.", "The starting structure's symmetry leaves electrons in a partly filled degenerate level, so strains that split it were tried too, and led to this state.", "Parallel spins gain 268 meV per Ni on leaving the crystal's symmetry, under which the electrons share a degenerate level's orbitals equally. That comes from filling some of those orbitals rather than others, together with the distortion, and mostly from the filling if the atoms hardly move. The comparison of the orders allows for it.", "Without a U, the gap in r²SCAN of a compound with moments on an open d shell can be several times too narrow."]}}